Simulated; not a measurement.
{"formula": "Sb4Se3S3", "space_group": "Pmc2_1", "property": "point defect", "of": {"defect": "S vacancy", "site": ["S", "2b", 0.5, 0.4454, 0.2651]}, "method": {"name": "r²SCAN+rVV10 supercell at one k-point, searched from several starting structures in PBEsol, corrected for its size, and set against HSE06's band edges", "program": "VASP 6.6.1, with our DFT code for the band edges and the permittivity, and pydefect 0.10.1 for the correction", "known_error": "Seven anion vacancies' levels were 0.6 eV from measured ones on average; formation energies were 0.5 eV off for Schottky and Frenkel pairs, nearly all in halides, and a like calculation of neutral oxygen vacancies was 0.8 eV off."}, "notes": ["Charges from +2 to 0 were calculated, in a supercell of 60 atoms whose images lie 11.4 Å apart. There, at one mean-value k-point, away from Γ, VASP relaxed nine defect structures with PBEsol, and then, with r²SCAN+rVV10, the best at each charge that the defect held. A relaxation stops, often at its first step in the second functional, once it is predicted to gain under 4 meV more in the first or 8 meV in the second, and that gain is counted. One that runs out of steps may have up to 50 meV left. The size correction (after Kumagai and Oba) uses a static permittivity of 12 to 130 by axis. Of three sites it is on the one that is lowest at a charge of +2, by 0.14 and 0.16 eV in PBEsol. Its other charges were started only there, and on another site its levels may differ.", "The remaining notes are on the crystal's structure and ground state.", "Without spin–orbit coupling, a narrow gap in r²SCAN+rVV10 of a compound of Sb, Te, Hg or Tl can be too wide as well as too narrow."], "caution": "Some of these results are doubtful; see the notes after them.", "structure": {"cell": {"a": 3.913, "b": 11.407, "c": 11.611}, "sites": [["Sb", "2a", 0, 0.0885, 0], ["Sb", "2a", 0, 0.2937, 0.3222], ["Sb", "2b", 0.5, 0.2098, 0.6225], ["Sb", "2b", 0.5, 0.4212, 0.9395], ["Se", "2a", 0, 0.049, 0.6869], ["Se", "2a", 0, 0.3815, 0.5285], ["Se", "2b", 0.5, 0.1233, 0.4152], ["S", "2a", 0, 0.3099, 0.8472], ["S", "2b", 0.5, 0.1968, 0.0932], ["S", "2b", 0.5, 0.4454, 0.2651]], "relaxed_in": "r²SCAN+rVV10", "starting_structure": "a calculated one from the Materials Project"}, "values": {"host_band_gap_eV": 1.49, "stable_charges": [2, 0], "further_charges_may_be_stable": true, "transition_levels": [{"charges": "+2/0", "above_valence_band_eV": 1.02, "below_conduction_band_eV": 0.48}], "formation_energy_with_fermi_level_at_valence_band_top_eV": {"+2": -0.91, "+1": 0.43, "0": 1.12}, "formation_energy_with_fermi_level_in_mid_gap_eV": 0.58, "growth_for_these_energies": {"favours_the_defect": "most", "chemical_potentials_from_elements_at_0_K_eV": {"S": -0.53}, "in_equilibrium_with": ["the phases into which the crystal would decompose, in its place", "elemental Sb", "solid Sb₂S₃ from the Materials Project"]}, "opposite_growth": {"chemical_potentials_from_elements_at_0_K_eV": {"S": -0.06}, "in_equilibrium_with": ["the phases into which the crystal would decompose, in its place", "solid Sb₂S₃ from the Materials Project", "solid Sb₂Se₃ from the Materials Project", "solid SbSe₂ (structure by analogy)"], "adds_to_formation_energy_eV": 0.47}, "capture_of_a_carrier": {"charge_before": 1, "captures": "electron", "zero_phonon_line_eV": 0.8, "relaxation_energy_eV": 0.67, "mean_phonon_energy_meV": 12, "huang_rhys_factor": 58.1, "classical_barrier_to_nonradiative_capture_eV": 0.01, "emission_peak_if_radiative_eV": null, "emission_width_at_300_K_eV": null}}, "ground_state": {"method": "r²SCAN+rVV10", "program": "our DFT code", "energy_above_hull_meV_per_atom": 7, "magnetic_order": "none"}, "notes_on_the_results": {"notes": ["Aligned by the mean electrostatic potential, HSE06's valence-band top lies 0.21 eV below r²SCAN+rVV10's, and its conduction-band bottom 0.15 eV above r²SCAN+rVV10's, whose gap is 1.13 eV with the supercell's settings. These values leave out spin–orbit coupling, which narrows the ground state's gap by 0.05 eV. Unless it is said below, a deep level stays put while those edges move, so its depth changes by that edge's shift.", "The level (+2/0) takes more than one electron at once (negative U), and there the charge +1 lies 0.33 eV higher.", "At a charge of +2, its 3 nearest Sb (at first 2.53 to 2.69 Å away) move by 0.2 to 0.6 Å outwards. At a charge of 0, its 3 nearest Sb (at first 2.53 to 2.69 Å away) move by up to 0.3 Å outwards and 0.5 Å inwards.", "These energies put the crystal 7 meV per atom above its competing phases of other formulas, which is within the functional's error, so it is taken as level with them, which narrows the chemical potentials' range or fixes them.", "At a charge of +1 the defect can capture an electron from the conduction-band bottom, which frees 0.80 eV. The atoms then move, by 8.7 amu^½ Å in mass-weighted distance, and give 0.67 eV to phonons, so the emission peaks at 0.13 eV. Of that relaxation, 0.10 eV is the correction for the cell's size, mostly for the ions' polarisation beyond it. The motion and its forces are only those within the cell. By the forces that set off that motion, the phonons' mean energy is 12 meV, and so the Huang–Rhys factor is 58. That makes the band 0.21 eV wide at half its height in the cold, and 0.44 eV at 300 K. The two states' parabolas cross 0.01 eV up, which is the classical barrier to capture without light. Any error in HSE06's gap passes into these energies. This capture is at the level (+1/0), 0.69 eV above the valence-band top and 0.80 eV below the conduction-band bottom. That isn't among the levels above, since the state at a charge of +1 misses being stable by 0.33 eV where it comes nearest. In that state, with one unpaired electron and 48% of the atoms' spin on one Sb, its 3 nearest Sb (at first 2.53 to 2.69 Å away) move by up to 0.3 Å outwards and 0.1 Å inwards. Stiff modes rule the phonons' mean energy, so the Huang–Rhys factor is a lower bound. By these energies so much of what the capture frees goes to phonons that it would hardly give light, so its peak and width are only for information. In our tests in GaN, this method's emission peaks were 0.15 to 0.9 eV too low.", "No run was made at a negative charge, since the search stops where PBEsol shows no level of the defect's own for more electrons, so such a state isn't ruled out.", "A separate search, for the crystal's doping limits, found this defect lower, with a formation energy at the valence-band top of 2.29 eV at a charge of −1 and 3.18 eV at −2, though perhaps on another site. So a stable charge or a level may be missing or wrong here.", "With the Fermi level less than 0.46 eV above the valence-band top its energy is below zero, so it would form until it had pushed the Fermi level back."]}, "run_times": {"this_property": ["Our DFT code, r²SCAN single point, 2 runs (20 atoms): 11 s (20 k-points) and 1.7 min (90 k-points) on 4 vCPUs.", "Our DFT code, r²SCAN single point with band energies, 3 runs (20 atoms): from 8 s (48 k-points, bands at 4 k-points) to 37 s (20 k-points, bands at 60 k-points) on 16 vCPUs, summing to 73 s.", "Our DFT code, r²SCAN single point with band energies (20 atoms, 20 k-points, bands at 13 k-points): 23 s on 4 vCPUs (AMD EPYC 9R45).", "Our DFT code, HSE06 single point with band energies (20 atoms, 32 k-points, bands at 2 k-points): 2.9 min on 32 vCPUs (AMD EPYC).", "Our DFT code, r²SCAN DFPT Γ-point phonons, permittivity and Born charges with their ground state (20 atoms, 40 k-points, 160-point k-mesh for the density and further k-points of its own for the field's response): 13 s on one H100 GPU.", "Our DFT code, r²SCAN DFPT Γ-point phonons with their ground state (20 atoms, 162 k-points): 4.8 min on 16 vCPUs (AMD EPYC).", "pydefect, finite-size charge corrections, 9 runs: 3 to 5 s each on 4 vCPUs, summing to 34 s.", "Its runs, timed or not, include those on the perfect crystal, and any on an element, but not those behind its hull of competing phases."]}}